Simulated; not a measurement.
{"formula": "CaAu3Ga", "space_group": "Pa-3", "property": "Mössbauer parameters", "of": {"nucleus": "197Au"}, "method": {"name": "r²SCAN", "program": "dft", "known_error": "Those of linear gold(I) were 11 to 38% too small, and those of square-planar gold(III) up to 1.9 mm/s off, most of all where the measured one is near zero."}, "notes": ["Spin–orbit coupling is left out, which can move the gradients at and beside Au. In our tests it moved some heavy elements' by next to nothing, and Bi's in Bi₂Se₃ by over half.", "The line was fitted to shifts from −1.47 to +2.45 mm/s, so one outside that range may be further off."], "structure": {"cell": {"a": 9.196}, "sites": [["Ca", "8c", 0.1103, 0.1103, 0.1103], ["Au", "24d", 0.0711, 0.737, 0.1327], ["Ga", "8c", 0.384, 0.384, 0.384]], "relaxed_in": "r²SCAN", "starting_structure": "a measured one from the Crystallography Open Database"}, "values": {"sites": {"Au": {"isomer_shift_mm_per_s": null, "quadrupole_splitting_mm_per_s": -2.13, "Vzz_1e21_V_per_m2": -19.4, "asymmetry": 0.47, "Vzz_axis": "at 25° to its shortest bond (to Ga)"}}}, "ground_state": {"method": "r²SCAN", "program": "dft", "energy_above_hull_meV_per_atom": 0, "magnetic_order": "none"}, "notes_on_the_results": {"notes": ["The parameters are for atoms at rest. Velocities are for the γ ray of 77.3 keV. The splitting has the sign of eQVzz, for the ground level's tabulated quadrupole moment Q of +547 mb (Stone, IAEA, INDC(NDS)-0833, 2021).", "At Au the isomer shift comes out as +3.18 mm/s.", "By Löwdin's projections in the DFT code, Au's d orbitals hold 9.68 electrons, and dxy + dx²−y² − (dxz + dyz)/2 − dz² is +0.06, with z along the axis of Vzz. These counts move charge from anions to cations, so they compare only between sites with like neighbours, and to about 0.03 electron. A positive imbalance makes Vzz more positive, but uneven p orbitals, which aren't counted, often outweigh it.", "The isomer shift is against a source in Pt, from the density at the nucleus by a straight line that is fitted to the measured shifts of 12 sites. It misses those by nearly a fifth of their range, so the shift isn't given as a value."]}, "run_times": {"this_property": ["r²SCAN single point with electric field gradients (40 atoms, 128 k-points): 2.9 min on 4 vCPUs (Intel Xeon).", "r²SCAN single point with electric field gradients on a coarser k-mesh as a check (40 atoms, 5×5×5 k-mesh): 57 s on 4 vCPUs (Intel Xeon).", "r²SCAN single point (40 atoms, 128 k-points): 53 s on 16 vCPUs (AMD EPYC).", "Together these used 30 vCPU-minutes."]}}